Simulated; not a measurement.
{"material": "amorphous Si₁O₀.₈N₀.₈ on Si₃Ge", "family": "amorphous insulators on silicon, germanium and other cubic channels", "design": {"channel": "Si3Ge", "host": "Si", "guest": null, "share": 0.2, "nitrogen": 0.5}, "what": "one periodic stack of amorphous Si₁O₀.₈N₀.₈ and Si₃Ge(001), with two interfaces", "formula": "Ge24N50O51Si119", "method": "A stack is periodic, with two abrupt interfaces on Si₃Ge(001), and has no native oxide, interlayer, hydrogen or fixed charge. The insulator has just enough extra anions to take the electrons of the faces' cut bonds. The channel is an unstrained, ordered cell of eight atoms, and not a random alloy. The insulator was melted and quenched between the faces by the learned potential PET-MAD, with every mass set to 25 u, under restraints that keep the channel whole, its back bonds free of anions, the anions apart and the film unpolarised. Then r²SCAN relaxed it for up to about eight steps at one k-point, with the channel's inner planes held, and lined up the two sides by the potentials at their atoms. The insulator's edges are medians over 5 cells of the glass alone, which PET-MAD quenched and r²SCAN relaxed. They are from PBE0 with 1/ε∞ of exact exchange, in one snapshot of PET-MAD's zero-point and 300 K vibrations. The channel's edges are HSE06's at r²SCAN's lattice, with the valence edge raised as spin–orbit coupling raises r²SCAN's. The code is our DFT code, but for the channel's lattice and spin–orbit shift and the glass's ε∞, which are VASP's.", "check_against_measurements": {"summary": "This method failed its check, against internal photoemission from one group on 12 channels and photoemission from seven groups on silicon. Between channels, a change in the insulator's conduction edge over the channel's valence edge was 0.68 eV off (root mean square), where 0.5 was allowed and predicting no change gives 0.70. A change of insulator was 0.69 eV off for electrons, against 0.64, and 0.87 for holes, against 0.92. Without silica, both were about twice as far off as predicting no change. Against internal photoemission, the conduction edges of insulators other than silica lay 0.5 eV too low on silicon, on average, and 0.5 eV too high on germanium. Barriers for holes were 0.7 eV too high on average, and Al₂O₃'s and HfO₂'s on silicon 0.9 to 2.3 eV too high. Nine of the alloy channels weren't compared, SiGe among them. The channel's gap, which the barrier for electrons subtracts, is unchecked, as are the density, the permittivity and the bonds.", "properties": {}}, "caveats": ["The potential feels no long-range field, and it sets where the ions near the interface end up, and so the interface's dipole. Melting eight pairs again in r²SCAN moved their mean barriers by up to 0.7 eV, and the standard errors leave that out.", "A stack has a gap if r²SCAN gives it over 0.3 eV at its one k-point. The others are averaged in, and the mean is unsound if they are the majority.", "By our own rule, a cell is partly crystallised if its cations' strongest Bragg peak is over half a perfect crystal's. Glassy ones have 0.15 to 0.4 of it, and some lie between.", "The hybrid's gaps of these glasses can miss those of real films by about 2 eV either way. Silica's is 9.9 eV against a measured 8.9 (Afanas'ev and Stesmans, 2000)."], "against_photoemission": "This very pair wasn't compared. In the check's SiO₂ on Si, the insulator's conduction edge over the channel's valence edge is 0.11 eV below the median of 3 series of measurements (whose values span 0.2 eV), and the barrier for holes is 1.13 eV above the median of 5 series of measurements (whose values span 0.5 eV). Nitrogen moves the valence edge, and this design may miss by another amount.", "this_stack": {"electron_barrier_ev": null, "hole_barrier_ev": null, "r2scan_gap_at_one_k_point_ev": 0.057}, "mean_of_all_stacks": {"electron_barrier_ev": null, "hole_barrier_ev": null, "percent_with_a_gap": 20.0}, "partly_crystallised": false, "strongest_bragg_peak_of_the_cations": 0.213, "mean_atom_of_the_channel_faces": {"bonds_to_insulator_anions": 2.062, "bonds_to_insulator_cations": 0.188, "bonds_along_the_face": 0.0, "share_with_under_four_bonds": 0.125}, "largest_force_left_ev_angstrom": 0.112, "quench_ps": 13.8, "structure_from_learned_potential": {"lattice_angstrom": [[10.99, 0.0, 0.0], [0.0, 10.99, 0.0], [0.0, 0.0, 32.873]], "sites_fractional": [["Si", 0.004, 0.9663, 0.4202], ["Si", 0.279, 0.3047, 0.4249], ["Si", 0.024, 0.5517, 0.4204], ["Si", 0.2321, 0.7236, 0.4107], ["Si", 0.5277, 0.0419, 0.4125], ["Si", 0.7563, 0.2167, 0.429], ["Si", 0.4957, 0.4975, 0.4235], ["Si", 0.7694, 0.796, 0.4219], ["Ge", 0.1241, 0.3922, 0.3802], ["Si", 0.3757, 0.1525, 0.3795], ["Ge", 0.1266, 0.8679, 0.3713], ["Si", 0.3875, 0.6212, 0.3749], ["Ge", 0.6342, 0.3678, 0.3854], ["Si", 0.8968, 0.1271, 0.3821], ["Ge", 0.6273, 0.8861, 0.3743], ["Si", 0.8729, 0.6412, 0.3797], ["Si", 0.0071, 0.2552, 0.3372], ["Ge", 0.2571, 0.0095, 0.3361], ["Si", 0.9936, 0.7492, 0.3326], ["Ge", 0.2548, 0.5024, 0.3339], ["Si", 0.5073, 0.258, 0.3358], ["Ge", 0.7633, 0.0109, 0.335], ["Si", 0.5036, 0.7528, 0.3343], ["Ge", 0.7521, 0.5011, 0.3388], ["Si", 0.1236, 0.1264, 0.2925], ["Si", 0.3764, 0.3736, 0.2925], ["Si", 0.1236, 0.6264, 0.2925], ["Si", 0.3764, 0.8736, 0.2925], ["Si", 0.6236, 0.1264, 0.2925], ["Si", 0.8764, 0.3736, 0.2925], ["Si", 0.6236, 0.6264, 0.2925], ["Si", 0.8764, 0.8736, 0.2925], ["Si", 0.9986, 0.0014, 0.2517], ["Si", 0.2514, 0.2486, 0.2517], ["Si", 0.9986, 0.5014, 0.2517], ["Si", 0.2514, 0.7486, 0.2517], ["Si", 0.4986, 0.0014, 0.2517], ["Si", 0.7514, 0.2486, 0.2517], ["Si", 0.4986, 0.5014, 0.2517], ["Si", 0.7514, 0.7486, 0.2517], ["Ge", 0.1236, 0.3736, 0.2099], ["Si", 0.3764, 0.1264, 0.2099], ["Ge", 0.1236, 0.8736, 0.2099], ["Si", 0.3764, 0.6264, 0.2099], ["Ge", 0.6236, 0.3736, 0.2099], ["Si", 0.8764, 0.1264, 0.2099], ["Ge", 0.6236, 0.8736, 0.2099], ["Si", 0.8764, 0.6264, 0.2099], ["Si", 0.9986, 0.2486, 0.1672], ["Ge", 0.2514, 0.0014, 0.1672], ["Si", 0.9986, 0.7486, 0.1672], ["Ge", 0.2514, 0.5014, 0.1672], ["Si", 0.4986, 0.2486, 0.1672], ["Ge", 0.7514, 0.0014, 0.1672], ["Si", 0.4986, 0.7486, 0.1672], ["Ge", 0.7514, 0.5014, 0.1672], ["Si", 0.1236, 0.1264, 0.1254], ["Si", 0.3764, 0.3736, 0.1254], ["Si", 0.1236, 0.6264, 0.1254], ["Si", 0.3764, 0.8736, 0.1254], ["Si", 0.6236, 0.1264, 0.1254], ["Si", 0.8764, 0.3736, 0.1254], ["Si", 0.6236, 0.6264, 0.1254], ["Si", 0.8764, 0.8736, 0.1254], ["Si", 0.0032, 0.9989, 0.084], ["Si", 0.2531, 0.2438, 0.0867], ["Si", 0.9968, 0.5108, 0.0812], ["Si", 0.2505, 0.753, 0.0808], ["Si", 0.5027, 0.9903, 0.0864], ["Si", 0.761, 0.2451, 0.087], ["Si", 0.4958, 0.5071, 0.088], ["Si", 0.7604, 0.7418, 0.0817], ["Ge", 0.1303, 0.3753, 0.0473], ["Si", 0.3705, 0.106, 0.0484], ["Ge", 0.1053, 0.8649, 0.038], ["Si", 0.3934, 0.6295, 0.0414], ["Ge", 0.6222, 0.3713, 0.0546], ["Si", 0.8922, 0.1387, 0.0428], ["Ge", 0.6313, 0.8722, 0.0427], ["Si", 0.8843, 0.6349, 0.0307], ["Si", 0.0363, 0.245, 0.0001], ["Ge", 0.2317, 0.0153, 0.9989], ["Si", 0.9165, 0.7966, 0.9689], ["Ge", 0.2899, 0.465, 0.0073], ["Si", 0.5049, 0.2341, 0.0188], ["Ge", 0.7424, 0.0287, 0.0072], ["Si", 0.5484, 0.7217, 0.9986], ["Ge", 0.7372, 0.4709, 0.003], ["N", 0.5677, 0.5725, 0.4598], ["N", 0.6304, 0.0694, 0.6757], ["Si", 0.9437, 0.3746, 0.4817], ["N", 0.275, 0.3336, 0.9229], ["N", 0.6197, 0.1549, 0.991], ["Si", 0.802, 0.1531, 0.8756], ["Si", 0.8416, 0.9008, 0.7265], ["Si", 0.4613, 0.7082, 0.8009], ["O", 0.8552, 0.2889, 0.8885], ["N", 0.465, 0.1475, 0.853], ["O", 0.8351, 0.0439, 0.7126], ["Si", 0.6942, 0.5573, 0.775], ["Si", 0.9868, 0.4878, 0.7865], ["Si", 0.3766, 0.875, 0.4753], ["Si", 0.2329, 0.3333, 0.6021], ["N", 0.2178, 0.4686, 0.6243], ["N", 0.6096, 0.6992, 0.7817], ["Si", 0.7566, 0.6068, 0.926], ["N", 0.2462, 0.7675, 0.7185], ["N", 0.2404, 0.0628, 0.5999], ["Si", 0.5176, 0.0961, 0.8978], ["O", 0.4776, 0.0987, 0.5773], ["Si", 0.4529, 0.9838, 0.8325], ["O", 0.1239, 0.169, 0.8951], ["O", 0.4815, 0.7036, 0.68], ["O", 0.7651, 0.135, 0.8279], ["Si", 0.6031, 0.7909, 0.682], ["Si", 0.3866, 0.8087, 0.6995], ["N", 0.721, 0.0581, 0.5951], ["O", 0.0514, 0.8031, 0.9472], ["Si", 0.6504, 0.8252, 0.756], ["O", 0.4304, 0.1459, 0.9359], ["N", 0.8482, 0.5054, 0.7626], ["N", 0.8292, 0.2691, 0.4764], ["Si", 0.2422, 0.6221, 0.7448], ["N", 0.6302, 0.9611, 0.5264], ["Si", 0.9062, 0.5486, 0.6417], ["Si", 0.8529, 0.0101, 0.5706], ["Si", 0.2233, 0.0678, 0.7811], ["O", 0.2672, 0.3114, 0.8301], ["N", 0.8436, 0.9086, 0.6423], ["Si", 0.0667, 0.0636, 0.8672], ["N", 0.6616, 0.0947, 0.443], ["Si", 0.7769, 0.4267, 0.7186], ["O", 0.2513, 0.5308, 0.706], ["O", 0.6469, 0.2028, 0.5325], ["Si", 0.6112, 0.0815, 0.5587], ["Si", 0.4155, 0.2814, 0.8321], ["Si", 0.4898, 0.0225, 0.6935], ["O", 0.4812, 0.3917, 0.8576], ["Si", 0.4738, 0.1528, 0.7631], ["O", 0.3875, 0.3991, 0.4381], ["Si", 0.624, 0.974, 0.4746], ["N", 0.4714, 0.9481, 0.8894], ["Si", 0.5728, 0.6907, 0.4883], ["N", 0.3998, 0.332, 0.9941], ["O", 0.0348, 0.3478, 0.7974], ["O", 0.8841, 0.8859, 0.4325], ["O", 0.0952, 0.8803, 0.541], ["N", 0.1201, 0.1167, 0.5292], ["N", 0.3783, 0.9386, 0.6677], ["O", 0.429, 0.1388, 0.7157], ["Si", 0.1436, 0.9787, 0.5073], ["O", 0.4485, 0.7665, 0.4986], ["N", 0.047, 0.3538, 0.5211], ["N", 0.1225, 0.6447, 0.5657], ["O", 0.2022, 0.7243, 0.8296], ["O", 0.1573, 0.9639, 0.7549], ["O", 0.2236, 0.2571, 0.4692], ["O", 0.4086, 0.5334, 0.9241], ["Si", 0.8863, 0.3645, 0.9301], ["Si", 0.1702, 0.8578, 0.9224], ["O", 0.6483, 0.4989, 0.7322], ["Si", 0.3977, 0.8621, 0.925], ["O", 0.3439, 0.2588, 0.6251], ["N", 0.7735, 0.2815, 0.7129], ["O", 0.4132, 0.8405, 0.8151], ["Si", 0.992, 0.8986, 0.6593], ["O", 0.2983, 0.8256, 0.4389], ["Si", 0.1338, 0.7875, 0.5772], ["N", 0.4948, 0.759, 0.9506], ["O", 0.5519, 0.3362, 0.9345], ["O", 0.8526, 0.9269, 0.9789], ["N", 0.287, 0.2812, 0.5539], ["O", 0.2063, 0.2052, 0.7609], ["O", 0.9645, 0.4721, 0.5978], ["Si", 0.4112, 0.2917, 0.944], ["N", 0.0843, 0.2638, 0.5984], ["O", 0.8271, 0.6563, 0.6189], ["N", 0.9299, 0.4924, 0.455], ["N", 0.2891, 0.7692, 0.9037], ["N", 0.2786, 0.9296, 0.9535], ["O", 0.6479, 0.6962, 0.533], ["N", 0.6759, 0.138, 0.9085], ["Si", 0.791, 0.2158, 0.523], ["N", 0.1362, 0.6388, 0.4362], ["N", 0.6415, 0.5963, 0.9724], ["N", 0.7714, 0.9125, 0.7742], ["O", 0.9203, 0.0629, 0.8783], ["Si", 0.1354, 0.8805, 0.7161], ["N", 0.2115, 0.5478, 0.8738], ["O", 0.2878, 0.9498, 0.5055], ["O", 0.4616, 0.2852, 0.7846], ["O", 0.2117, 0.5314, 0.9631], ["Si", 0.8643, 0.7919, 0.6064], ["N", 0.0196, 0.3193, 0.9523], ["Si", 0.3023, 0.6764, 0.8638], ["O", 0.823, 0.4893, 0.6749], ["O", 0.6531, 0.4985, 0.8182], ["N", 0.1518, 0.1549, 0.9794], ["Si", 0.1511, 0.2581, 0.804], ["O", 0.8689, 0.512, 0.922], ["O", 0.9849, 0.5556, 0.8326], ["Si", 0.5532, 0.52, 0.8537], ["Si", 0.1778, 0.2565, 0.5158], ["Si", 0.2561, 0.9502, 0.6352], ["Si", 0.7032, 0.984, 0.64], ["O", 0.0756, 0.9811, 0.4639], ["Si", 0.6611, 0.2414, 0.9492], ["Si", 0.1093, 0.5625, 0.6061], ["O", 0.62, 0.8567, 0.6379], ["Si", 0.7143, 0.827, 0.5269], ["Si", 0.1497, 0.471, 0.6753], ["N", 0.8307, 0.8529, 0.5605], ["N", 0.3771, 0.0507, 0.7891], ["Si", 0.1044, 0.1164, 0.581], ["Si", 0.3515, 0.1666, 0.5856], ["O", 0.0152, 0.8105, 0.6149], ["N", 0.0495, 0.5913, 0.6552], ["N", 0.7305, 0.7902, 0.7112], ["N", 0.1234, 0.1068, 0.821], ["O", 0.5983, 0.9636, 0.8208], ["O", 0.8544, 0.0818, 0.5276], ["Si", 0.1283, 0.5947, 0.8299], ["O", 0.2463, 0.8278, 0.6066], ["N", 0.6283, 0.1154, 0.7583], ["O", 0.3728, 0.6385, 0.7679], ["N", 0.7739, 0.3406, 0.9652], ["O", 0.9805, 0.0427, 0.5937], ["Si", 0.5276, 0.6135, 0.9327], ["N", 0.1294, 0.5654, 0.7767], ["N", 0.6327, 0.582, 0.8953], ["N", 0.4803, 0.9731, 0.4572], ["N", 0.4442, 0.6311, 0.8458], ["Si", 0.72, 0.1456, 0.7149], ["Si", 0.7004, 0.0402, 0.7967], ["Si", 0.2629, 0.4892, 0.9184], ["N", 0.6913, 0.8188, 0.4713], ["Si", 0.1503, 0.2431, 0.935], ["O", 0.8453, 0.2993, 0.5605], ["O", 0.8228, 0.7346, 0.9348], ["N", 0.9811, 0.8473, 0.7098], ["Si", 0.9829, 0.3459, 0.5697], ["N", 0.5192, 0.8832, 0.7232], ["N", 0.1343, 0.9528, 0.6682], ["O", 0.1158, 0.9342, 0.8843]]}, "structure_after_r2scan": {"lattice_angstrom": [[10.99, 0.0, 0.0], [0.0, 10.99, 0.0], [0.0, 0.0, 32.873]], "sites_fractional": [["Si", 0.995, 0.9612, 0.4194], ["Si", 0.2689, 0.2961, 0.4243], ["Si", 0.015, 0.5339, 0.4144], ["Si", 0.2221, 0.7164, 0.41], ["Si", 0.5162, 0.0323, 0.4107], ["Si", 0.7437, 0.2075, 0.4289], ["Si", 0.4857, 0.4888, 0.4219], ["Si", 0.7599, 0.7913, 0.4209], ["Ge", 0.1242, 0.3805, 0.3768], ["Si", 0.3681, 0.1479, 0.3791], ["Ge", 0.1211, 0.8674, 0.3709], ["Si", 0.3823, 0.6189, 0.3748], ["Ge", 0.6282, 0.3615, 0.385], ["Si", 0.8902, 0.1238, 0.3826], ["Ge", 0.6214, 0.8813, 0.3726], ["Si", 0.8633, 0.6376, 0.3779], ["Si", 0.0014, 0.2487, 0.3362], ["Ge", 0.2538, 0.006, 0.3355], ["Si", 0.9903, 0.746, 0.3326], ["Ge", 0.2531, 0.5004, 0.3332], ["Si", 0.5023, 0.2543, 0.3357], ["Ge", 0.7611, 0.0077, 0.3349], ["Si", 0.4989, 0.7479, 0.3335], ["Ge", 0.7467, 0.4965, 0.3378], ["Si", 0.1236, 0.1264, 0.2925], ["Si", 0.3764, 0.3736, 0.2925], ["Si", 0.1236, 0.6264, 0.2925], ["Si", 0.3764, 0.8736, 0.2925], ["Si", 0.6236, 0.1264, 0.2925], ["Si", 0.8764, 0.3736, 0.2925], ["Si", 0.6236, 0.6264, 0.2925], ["Si", 0.8764, 0.8736, 0.2925], ["Si", 0.9986, 0.0014, 0.2517], ["Si", 0.2514, 0.2486, 0.2517], ["Si", 0.9986, 0.5014, 0.2517], ["Si", 0.2514, 0.7486, 0.2517], ["Si", 0.4986, 0.0014, 0.2517], ["Si", 0.7514, 0.2486, 0.2517], ["Si", 0.4986, 0.5014, 0.2517], ["Si", 0.7514, 0.7486, 0.2517], ["Ge", 0.1236, 0.3736, 0.2099], ["Si", 0.3764, 0.1264, 0.2099], ["Ge", 0.1236, 0.8736, 0.2099], ["Si", 0.3764, 0.6264, 0.2099], ["Ge", 0.6236, 0.3736, 0.2099], ["Si", 0.8764, 0.1264, 0.2099], ["Ge", 0.6236, 0.8736, 0.2099], ["Si", 0.8764, 0.6264, 0.2099], ["Si", 0.9986, 0.2486, 0.1672], ["Ge", 0.2514, 0.0014, 0.1672], ["Si", 0.9986, 0.7486, 0.1672], ["Ge", 0.2514, 0.5014, 0.1672], ["Si", 0.4986, 0.2486, 0.1672], ["Ge", 0.7514, 0.0014, 0.1672], ["Si", 0.4986, 0.7486, 0.1672], ["Ge", 0.7514, 0.5014, 0.1672], ["Si", 0.1236, 0.1264, 0.1254], ["Si", 0.3764, 0.3736, 0.1254], ["Si", 0.1236, 0.6264, 0.1254], ["Si", 0.3764, 0.8736, 0.1254], ["Si", 0.6236, 0.1264, 0.1254], ["Si", 0.8764, 0.3736, 0.1254], ["Si", 0.6236, 0.6264, 0.1254], ["Si", 0.8764, 0.8736, 0.1254], ["Si", 0.0006, 0.9992, 0.0839], ["Si", 0.2498, 0.2441, 0.0862], ["Si", 0.9958, 0.5126, 0.0804], ["Si", 0.2492, 0.7532, 0.0812], ["Si", 0.4973, 0.9918, 0.0857], ["Si", 0.7567, 0.2472, 0.0864], ["Si", 0.4956, 0.506, 0.0873], ["Si", 0.7568, 0.7453, 0.0812], ["Ge", 0.1197, 0.3691, 0.0458], ["Si", 0.358, 0.0992, 0.047], ["Ge", 0.0936, 0.8542, 0.0389], ["Si", 0.3853, 0.6231, 0.0404], ["Ge", 0.6121, 0.3644, 0.0523], ["Si", 0.8809, 0.1328, 0.0419], ["Ge", 0.6194, 0.8665, 0.0418], ["Si", 0.8831, 0.6465, 0.0291], ["Si", 0.0209, 0.239, 0.9986], ["Ge", 0.2145, 0.007, 0.9981], ["Si", 0.8905, 0.7902, 0.9648], ["Ge", 0.2801, 0.4571, 0.0062], ["Si", 0.4923, 0.2264, 0.0173], ["Ge", 0.7281, 0.0231, 0.0062], ["Si", 0.5356, 0.715, 0.9963], ["Ge", 0.7293, 0.4631, 0.0009], ["N", 0.5583, 0.5628, 0.4581], ["N", 0.6049, 0.0566, 0.6735], ["Si", 0.9294, 0.3576, 0.4803], ["N", 0.2567, 0.3228, 0.9209], ["N", 0.605, 0.1451, 0.9885], ["Si", 0.7804, 0.1427, 0.8734], ["Si", 0.8171, 0.8895, 0.7251], ["Si", 0.4363, 0.6965, 0.7995], ["O", 0.8373, 0.2773, 0.8859], ["N", 0.4421, 0.1359, 0.8501], ["O", 0.8087, 0.0316, 0.7099], ["Si", 0.6686, 0.5457, 0.7732], ["Si", 0.9625, 0.476, 0.7852], ["Si", 0.3627, 0.8663, 0.4754], ["Si", 0.2139, 0.3206, 0.602], ["N", 0.1974, 0.4547, 0.6239], ["N", 0.5848, 0.6875, 0.7796], ["Si", 0.735, 0.596, 0.9236], ["N", 0.2211, 0.7548, 0.7164], ["N", 0.2199, 0.0494, 0.5981], ["Si", 0.4956, 0.0864, 0.8953], ["O", 0.457, 0.0852, 0.5759], ["Si", 0.4287, 0.9714, 0.8307], ["O", 0.0997, 0.163, 0.8928], ["O", 0.4571, 0.6914, 0.6786], ["O", 0.7404, 0.1242, 0.8258], ["Si", 0.5794, 0.7778, 0.6811], ["Si", 0.3625, 0.7954, 0.6984], ["N", 0.7, 0.0431, 0.5938], ["O", 0.0281, 0.7986, 0.9453], ["Si", 0.6261, 0.8158, 0.7554], ["O", 0.4106, 0.135, 0.9337], ["N", 0.8231, 0.4923, 0.761], ["N", 0.8092, 0.2583, 0.4765], ["Si", 0.2177, 0.6093, 0.7434], ["N", 0.6096, 0.9487, 0.5248], ["Si", 0.8851, 0.5365, 0.6402], ["Si", 0.8329, 0.9972, 0.5699], ["Si", 0.1988, 0.0554, 0.7795], ["O", 0.2426, 0.3005, 0.8272], ["N", 0.8229, 0.8959, 0.6396], ["Si", 0.0446, 0.0544, 0.8658], ["N", 0.6462, 0.085, 0.4413], ["Si", 0.7525, 0.4154, 0.7168], ["O", 0.2268, 0.5181, 0.7048], ["O", 0.6268, 0.189, 0.5312], ["Si", 0.5911, 0.0683, 0.5577], ["Si", 0.391, 0.2703, 0.83], ["Si", 0.4658, 0.0095, 0.6923], ["O", 0.456, 0.3802, 0.8554], ["Si", 0.4488, 0.1412, 0.7614], ["O", 0.375, 0.3936, 0.4362], ["Si", 0.6089, 0.9633, 0.4732], ["N", 0.4475, 0.9383, 0.8866], ["Si", 0.5587, 0.6798, 0.487], ["N", 0.385, 0.3223, 0.9921], ["O", 0.0101, 0.3352, 0.7947], ["O", 0.8757, 0.8793, 0.4309], ["O", 0.0819, 0.8676, 0.5389], ["N", 0.1024, 0.1075, 0.5277], ["N", 0.3555, 0.9252, 0.6662], ["O", 0.4048, 0.1264, 0.7138], ["Si", 0.132, 0.97, 0.5068], ["O", 0.4352, 0.7559, 0.4973], ["N", 0.0281, 0.3438, 0.5208], ["N", 0.1024, 0.6306, 0.5648], ["O", 0.1767, 0.7118, 0.8286], ["O", 0.1321, 0.9512, 0.7535], ["O", 0.2069, 0.252, 0.468], ["O", 0.3884, 0.5256, 0.9214], ["Si", 0.8674, 0.3549, 0.9275], ["Si", 0.1495, 0.8505, 0.9214], ["O", 0.624, 0.4869, 0.7302], ["Si", 0.3765, 0.8525, 0.9234], ["O", 0.3241, 0.2436, 0.6245], ["N", 0.7473, 0.2706, 0.7086], ["O", 0.387, 0.8286, 0.8132], ["Si", 0.9694, 0.8832, 0.6578], ["O", 0.2725, 0.8128, 0.4428], ["Si", 0.1142, 0.7739, 0.5757], ["N", 0.4752, 0.751, 0.9488], ["O", 0.5323, 0.3249, 0.9315], ["O", 0.8304, 0.9226, 0.974], ["N", 0.2686, 0.2696, 0.5534], ["O", 0.1805, 0.1916, 0.7586], ["O", 0.9394, 0.4591, 0.5967], ["Si", 0.3924, 0.2807, 0.9424], ["N", 0.0656, 0.252, 0.5973], ["O", 0.8068, 0.6432, 0.6162], ["N", 0.9276, 0.4524, 0.4447], ["N", 0.2666, 0.7609, 0.9021], ["N", 0.2587, 0.9213, 0.9519], ["O", 0.6336, 0.6843, 0.5312], ["N", 0.6542, 0.1287, 0.9055], ["Si", 0.7715, 0.2024, 0.5228], ["N", 0.1247, 0.6225, 0.4304], ["N", 0.6237, 0.5889, 0.9699], ["N", 0.7484, 0.9029, 0.7725], ["O", 0.8979, 0.0512, 0.8753], ["Si", 0.111, 0.8683, 0.7147], ["N", 0.1883, 0.5367, 0.873], ["O", 0.2784, 0.9471, 0.5055], ["O", 0.4352, 0.2741, 0.782], ["O", 0.1959, 0.5206, 0.9624], ["Si", 0.8436, 0.7786, 0.6044], ["N", 0.0012, 0.3114, 0.9504], ["Si", 0.2782, 0.6657, 0.8629], ["O", 0.8, 0.4806, 0.6735], ["O", 0.6259, 0.4858, 0.8158], ["N", 0.1332, 0.1458, 0.9774], ["Si", 0.1262, 0.2459, 0.8017], ["O", 0.8479, 0.5019, 0.9182], ["O", 0.9611, 0.5424, 0.8314], ["Si", 0.5283, 0.5086, 0.8523], ["Si", 0.1604, 0.2482, 0.5151], ["Si", 0.2339, 0.9371, 0.6338], ["Si", 0.681, 0.9698, 0.6391], ["O", 0.0683, 0.973, 0.4625], ["Si", 0.6426, 0.2321, 0.9465], ["Si", 0.0937, 0.5531, 0.6065], ["O", 0.5978, 0.8423, 0.6368], ["Si", 0.6971, 0.8165, 0.5255], ["Si", 0.1233, 0.4537, 0.6758], ["N", 0.8135, 0.8407, 0.5585], ["N", 0.3524, 0.0384, 0.787], ["Si", 0.0846, 0.1052, 0.5798], ["Si", 0.3313, 0.1534, 0.5847], ["O", 0.9946, 0.7981, 0.6126], ["N", 0.0275, 0.5788, 0.6538], ["N", 0.7062, 0.7789, 0.7101], ["N", 0.0984, 0.0955, 0.8189], ["O", 0.5726, 0.9492, 0.8166], ["O", 0.8337, 0.0674, 0.5263], ["Si", 0.1047, 0.5814, 0.8292], ["O", 0.2261, 0.8146, 0.6051], ["N", 0.6037, 0.1043, 0.7561], ["O", 0.3493, 0.628, 0.7657], ["N", 0.7549, 0.3314, 0.9619], ["O", 0.9611, 0.0316, 0.5919], ["Si", 0.5075, 0.6048, 0.931], ["N", 0.1048, 0.554, 0.7756], ["N", 0.6102, 0.5715, 0.8931], ["N", 0.4674, 0.956, 0.4535], ["N", 0.419, 0.6191, 0.8438], ["Si", 0.6941, 0.1346, 0.7126], ["Si", 0.6766, 0.0296, 0.7947], ["Si", 0.2432, 0.4782, 0.9176], ["N", 0.6801, 0.8103, 0.4698], ["Si", 0.1312, 0.2333, 0.9332], ["O", 0.8276, 0.2827, 0.5601], ["O", 0.8009, 0.7258, 0.9304], ["N", 0.9567, 0.8362, 0.7083], ["Si", 0.963, 0.334, 0.5697], ["N", 0.4952, 0.8706, 0.7217], ["N", 0.1109, 0.9382, 0.6662], ["O", 0.0969, 0.9269, 0.8828]]}, "definitions": "The barrier for holes is the channel's valence edge less the insulator's, and that for electrons is the insulator's conduction edge less the channel's. By our own rule, the glass's valence edge passes over one filled level for every 20 anions, which in oxides usually puts it 0.2 to 0.7 eV under the highest, and with nitrogen can put it further. Its conduction edge passes over up to as many empty levels that are spread over fewer than ten atoms.", "notes_on_the_results": {"why_null": "Most of this design's stacks have no gap, so charge can cross their interfaces and pin the line-up. The mean barriers are left null, as are those of each stack with no gap."}, "run_times": ["r²SCAN and HSE06 on the channel's crystal in our DFT code (8 atoms): 120 s on 16 vCPUs (Intel Xeon).", "melt, quench and vibrations of the glass with PET-MAD, 6 runs (125 atoms): 1,807 to 3,124 s each on 4 vCPUs (AMD EPYC).", "r²SCAN relaxation of the glass in our DFT code, 5 runs (125 atoms): 89 to 434 s each on 16 vCPUs (AMD EPYC).", "levels of the glass in our DFT code, once with HSE06 and twice with dielectric-dependent PBE0, 5 runs (125 atoms): 281 to 481 s each on 16 vCPUs (AMD EPYC, Intel Xeon).", "r²SCAN relaxation of the glass in our DFT code, with no result: 279 s on 16 vCPUs (AMD EPYC).", "melt and quench of the insulator on the channel with PET-MAD, 10 runs (244 atoms): 1,077 to 2,234 s each on 16 vCPUs (AMD EPYC).", "r²SCAN relaxation of the stack in our DFT code, 10 runs (244 atoms): 136 to 383 s each on 16 vCPUs (Intel Xeon)."]}